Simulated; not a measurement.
{"formula": "MnGaGe", "space_group": "I4/mmm", "property": "Bader charges", "method": {"name": "r²SCAN, with Bader's analysis of the density", "program": "our DFT code", "known_error": "In our tests on over 100 crystals, our DFT code's and VASP's mean charges of an element differed by 0.01 e in the median, and by about 0.3 e at most, in perchlorates, where our DFT code's match a calculation with all the electrons."}, "notes": ["A Bader charge is not an oxidation state: in a salt it's usually smaller, and in an alloy it also counts how the atoms share the space.", "Our own script averages the atoms' charges, and gives any maximum of the density on a bond between two like atoms of a non-metal or metalloid to those atoms.", "Electrons between the atoms, as in an electride, count as an atom's unless the density has a maximum there.", "The remaining notes are on the crystal's structure and ground state.", "r²SCAN can give a metal moments that are too large, or that the real one lacks, and can choose the wrong order.", "r²SCAN's large moments on Mn made several metals' volumes over 5% too large in our tests."], "caution": "The crystal's structure or ground state is in some doubt; see the notes after the results.", "structure": {"cell": {"a": 4.016, "c": 11.774}, "sites": [["Mn", "4c", 0, 0.5, 0], ["Ga", "4e", 0, 0, 0.1464], ["Ge", "4e", 0, 0, 0.3577]], "relaxed_in": "r²SCAN", "starting_structure": "a calculated one from the Alexandria database"}, "values": {"mean_charges_e": {"Mn": 0.41, "Ga": 0.12, "Ge": -0.53}, "mean_basin_volumes_Å3": {"Mn": 11.9, "Ga": 15.9, "Ge": 19.7}}, "ground_state": {"method": "r²SCAN", "program": "our DFT code", "energy_above_hull_meV_per_atom": 51, "magnetic_order": "ferromagnetic", "kind_of_order_is_decided_in_this_method": false}, "notes_on_the_results": {"notes": ["The remaining notes are on the crystal's structure and ground state.", "Another structure of this formula, one from the Materials Project in space group P4/nmm, lies 10 meV per atom below the crystal.", "The magnetic order is undecided, since the lowest states are too close to rank with confidence."]}, "run_times": {"this_property": ["Our DFT code, r²SCAN single point with Bader charges (6 atoms, 972 k-points, spin-polarised): 42 s on 4 vCPUs (AMD EPYC)."]}}